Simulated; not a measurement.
{"material": "amorphous Ge₁₃Sn₁₃Si₁₁Te₆₃", "nominal_atomic_percent": {"Ge": 13.0, "Si": 11.0, "Sn": 13.0, "Te": 63.0}, "how_its_cells_were_made": "A learned potential (a NEP) cooled 6 melts of about 100 atoms (starting temperature 1200 K) at 0.7 K/ps, under 0.3 GPa, and another, PET-MAD, annealed them. VASP, in r²SCAN+rVV10 without spin, then relaxed each glass's atoms and volume at 0 K. The melts were cooled under a load, which was chosen to bring six trial glasses near their measured densities. So fast a quench leaves more disorder than a real glass has, and the composition may really crystallise or unmix.", "cell": "Number 1 of 6. One cell's values scatter about the glass's.", "atoms_in_the_cell": {"Ge": 13, "Si": 11, "Sn": 13, "Te": 63}, "structure": {"method": "A learned potential's quench, last relaxed in r²SCAN+rVV10 by our DFT code.", "cubic_cell_side_angstrom": 15.068, "positions_angstrom": {"Ge": [[8.87, 2.06, 12.34], [11.42, 8.92, 13.55], [1.94, 3.83, 2.94], [8.99, 5.59, 11.55], [5.76, 6.89, 6.84], [11.76, 7.77, 2.17], [3.8, 14.37, 2.22], [13.04, 9.72, 5.23], [6.2, 10.31, 4.89], [2.38, 2.76, 8.98], [11.93, 4.46, 7.88], [5.91, 1.41, 4.84], [3.77, 8.28, 7.43]], "Si": [[0.47, 7.26, 0.98], [5.05, 10.65, 1.37], [14.06, 2.83, 10.74], [2.19, 8.55, 14.87], [13.22, 1.16, 1.99], [3.07, 12.48, 13.83], [3.55, 1.49, 5.49], [9.64, 1.25, 6.51], [10.52, 0.85, 4.41], [14.13, 11.28, 8.63], [7.36, 9.95, 8.43]], "Sn": [[12.74, 13.7, 6.13], [3.98, 11.74, 5.78], [0.5, 14.29, 10.35], [5.5, 7.91, 10.87], [8.23, 13.7, 12.62], [12.3, 12.27, 2.1], [5.52, 4.32, 12.97], [1.33, 2.93, 13.55], [13.23, 6.84, 10.47], [0.77, 10.26, 11.7], [9.8, 6.5, 5.03], [13.91, 6.98, 5.58], [5.77, 0.84, 10.56]], "Te": [[14.99, 8.94, 9.0], [14.02, 5.68, 14.75], [14.36, 11.75, 4.14], [7.05, 6.81, 13.04], [10.68, 9.4, 3.96], [3.52, 0.51, 7.82], [2.37, 9.34, 5.57], [6.38, 7.68, 4.48], [14.73, 3.12, 1.36], [0.8, 12.81, 7.71], [4.32, 3.51, 1.55], [8.51, 10.67, 10.53], [14.4, 14.18, 1.25], [3.04, 14.83, 14.79], [10.53, 0.05, 12.06], [13.98, 1.19, 12.61], [4.82, 10.45, 8.59], [7.13, 3.73, 0.39], [11.54, 7.06, 7.48], [0.58, 4.71, 11.24], [14.39, 4.27, 7.08], [2.34, 6.66, 8.85], [10.99, 0.09, 8.2], [7.26, 10.85, 2.53], [10.0, 4.04, 13.63], [11.7, 3.76, 10.4], [6.87, 13.08, 10.25], [9.69, 3.81, 6.72], [1.18, 10.99, 14.79], [2.02, 0.29, 3.86], [3.24, 11.85, 2.7], [10.41, 13.42, 4.19], [3.11, 1.69, 11.36], [5.37, 11.45, 14.04], [3.22, 5.22, 14.67], [12.24, 5.59, 3.54], [13.97, 9.11, 1.8], [7.63, 3.12, 10.25], [11.94, 10.99, 7.35], [10.47, 8.03, 11.2], [6.24, 0.09, 2.6], [11.51, 11.6, 13.63], [11.02, 0.97, 0.77], [4.21, 8.29, 1.33], [7.68, 7.44, 8.57], [6.84, 3.81, 4.52], [8.24, 11.07, 6.4], [9.43, 2.27, 2.65], [13.95, 8.15, 13.09], [12.97, 1.55, 4.5], [7.78, 6.01, 1.8], [6.73, 0.87, 13.51], [7.3, 0.35, 6.82], [2.82, 12.57, 11.32], [13.42, 12.35, 10.8], [1.31, 6.42, 3.21], [5.8, 4.31, 7.2], [9.93, 7.49, 0.29], [8.93, 11.81, 14.57], [2.56, 3.82, 5.54], [14.83, 1.68, 8.56], [4.51, 5.24, 9.89], [2.62, 7.88, 12.48]]}}, "density": {"method": "The volume that VASP's r²SCAN+rVV10 gave after the learned potential's quench.", "known_error": "It was about 4% under the measured density in 32 chalcogenide glasses and films.", "g_per_cm3": 5.26}, "thermal_conductivity": {"method": "Calculated by the harmonic theory of Allen and Feldman, in r²SCAN+rVV10 without spin, by our plane-wave PAW DFT code. That relaxed the cell's atoms again at its volume, to 0.003 eV/Å, and found its force constants by perturbation theory, at 300 eV and Γ. They were interpolated to 4×4×4 wavevectors. The long-ranged forces of the Born charges are left out in this cell, where the filled and empty levels at that k-point, which may be a defect's, lie within 0.5 eV, and the levels there are smeared by 0.05 eV. A mode's diffusivity sums its couplings to the others by the heat flux, and we gave that sum's delta function a Gaussian's standard deviation of 0.3 meV, which is four spacings of the lower half of the modes. The modes have Bose–Einstein statistics, and the structure is frozen at every temperature. Anharmonicity, the long free paths of sound waves, any electrons' heat and a film's interfaces are left out.", "known_error": "It usually reads low, and it failed its check on changes. For about 35 chalcogenide glasses and films at room temperature, it gave a median of about 0.75 of the measured value, and 0.6 to 1.15 for eight in ten. Most bulk selenides read about 0.7, as did Ge₂Sb₂Te₅, the best-measured film, while one laboratory's films and two Te-rich glasses mostly read high. It followed the changes among bulk Ge–Ga–Se glasses, but among like tellurides it did worse than assuming none. Other temperatures are unchecked, and many such glasses soften or crystallise below 600 K.", "at_300_k_w_per_m_k": 0.133, "along_x_y_and_z_at_300_k_w_per_m_k": [0.117, 0.135, 0.145], "by_temperature_w_per_m_k": {"100 K": 0.125, "150 K": 0.13, "200 K": 0.131, "250 K": 0.132, "300 K": 0.133, "400 K": 0.133, "500 K": 0.133, "600 K": 0.133}}, "run_times": ["r²SCAN+rVV10 relaxation, perturbation theory and Allen–Feldman sums in our DFT code (100 atoms): 2,463 s on 16 vCPUs (AMD EPYC)."]}